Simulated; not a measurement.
{"formula": "Fe4Rh", "space_group": "I4/m", "property": "Bader charges", "method": {"name": "r²SCAN, with Bader's analysis of the density", "program": "our DFT code", "known_error": "In our tests on over 100 crystals, our DFT code's and VASP's mean charges of an element differed by 0.01 e in the median, and by about 0.3 e at most, in perchlorates, where our DFT code's match a calculation with all the electrons."}, "notes": ["A Bader charge is not an oxidation state: in a salt it's usually smaller, and in an alloy it also counts how the atoms share the space.", "Our own script averages the atoms' charges, and gives any maximum of the density on a bond between two like atoms of a non-metal or metalloid to those atoms.", "Electrons between the atoms, as in an electride, count as an atom's unless the density has a maximum there.", "The remaining notes are on the crystal's structure and ground state.", "r²SCAN puts the magnetic metals Cr, Fe and Co too low in energy beside many of their compounds, so one that has been made can seem unstable, most of all where that element is among its competing phases.", "r²SCAN can give a metal moments that are too large, or that the real one lacks, and can choose the wrong order."], "caution": "The crystal's structure or ground state is in some doubt; see the notes after the results.", "values": {"mean_charges_e": {"Fe": 0.19, "Rh": -0.77}, "mean_basin_volumes_Å3": {"Fe": 11.4, "Rh": 16.3}}, "structure": {"cell": {"a": 6.52, "c": 2.912}, "sites": [["Fe", "8h", 0.1953, 0.3984, 0], ["Rh", "2a", 0, 0, 0]], "relaxed_in": "r²SCAN", "starting_structure": "a calculated one from the Alexandria database"}, "ground_state": {"method": "r²SCAN", "program": "our DFT code", "energy_above_hull_meV_per_atom": 7, "magnetic_order": "ferromagnetic"}, "repeats": [{"of": "Bader's analysis", "report": ["The program critic2 divided VASP's r²SCAN density of our DFT code's structure among the atoms by Bader's method.", "Bader charges, in e, as each element's mean: Fe +0.19 and Rh −0.74."]}], "notes_on_the_results": {"notes": ["The remaining notes are on the crystal's structure and ground state.", "The ground state leaves out spin–orbit coupling, which is strong on Rh, and can change or remove the moments, and with them the order and any gap."]}, "run_times": {"this_property": ["Our DFT code, r²SCAN single point with Bader charges (5 atoms, 1,536 k-points, spin-polarised): 62 s on 4 vCPUs (AMD EPYC)."]}}